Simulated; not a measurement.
{"formula": "PrAuSn", "space_group": "P6_3mc", "property": "band gap", "method": {"name": "HSE06, without phonons or spin–orbit coupling", "program": "our DFT code", "known_error": "In our tests HSE06 closed several narrow gaps, of up to 0.3 eV, and an optical one of 0.75 eV. A zero can also be false where the real crystal has a lower symmetry."}, "notes": ["The remaining notes are on the crystal's structure and ground state.", "A real form can lie above another if it is made at high pressure or temperature. DFT can also misrank two forms, as r²SCAN puts rutile above anatase, and hcp Co above bcc.", "Pr is calculated as trivalent, with its 4f electrons held in the core, so their moment and levels are left out. Its PAW file is pslibrary's, regenerated with an added f projector that was set by agreement with VASP.", "The ground state's values with spin–orbit coupling are our DFT code's without it, plus the changes that VASP finds in r²SCAN, since our DFT code can't add it with our PAW files that hold 4f electrons in the core."], "caution": "Some of these results are doubtful; see the notes after them.", "values": {"band_gap_eV": 0.0}, "structure": {"cell": {"a": 4.756, "c": 7.803}, "sites": [["Pr", "2a", 0, 0, 0], ["Au", "2b", "1/3", "2/3", 0.188], ["Sn", "2b", "1/3", "2/3", 0.7751]], "relaxed_in": "r²SCAN", "starting_structure": "a calculated one from the Materials Project"}, "ground_state": {"method": "r²SCAN", "program": "our DFT code", "energy_above_hull_meV_per_atom": 14, "band_gap_eV": 0.0, "band_gap_with_spin_orbit_eV": 0.0, "magnetic_order_without_4f_moments": "none"}, "notes_on_the_results": {"notes": ["The valence and conduction bands overlap, by at least 0.67 eV.", "With spin–orbit coupling a gap may open where bands touch or cross.", "The remaining notes are on the crystal's structure and ground state.", "The crystal lies 14 meV per atom above another structure of this formula, one built by analogy with a form of SmAuSn, in space group F-43m."]}, "run_times": {"this_property": ["Our DFT code, HSE06 single point with band energies (6 atoms, 144 k-points, bands at 3 k-points): 72 s on 16 vCPUs (AMD EPYC)."]}}